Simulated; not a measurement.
{"formula": "Na2LiLaBr6", "space_group": "R3", "property": "relaxed structure and formation energy", "method": {"name": "r²SCAN+rVV10", "program": "dft"}, "notes": ["A learned potential took the relaxation's first steps, and DFT finished it. No distortion of lower symmetry was looked for, except any that an order of spins or orbitals brings, so the crystal may be unstable against one.", "The hull is built from a list of measured and predicted phases of these elements, in the same method. Most of those were relaxed by a learned potential and then loosely by DFT, which in a few left the potential's cell as it was.", "A label such as Na1 counts that element's sites, in the structure's order.", "The formation energy is relative to bcc Na, bcc Li, double hcp La and solid Br₂.", "Our list of phases has no other structure of this formula, so none was compared.", "The gap of a halide in r²SCAN+rVV10 is typically 25 to 35% too narrow, by our tests."], "structure": {"cell": {"a": 7.257, "c": 19.683}, "sites": [["Na", "3a", 0, 0, 0], ["Na", "3a", 0, 0, 0.4993], ["Li", "3a", 0, 0, 0.1992], ["La", "3a", 0, 0, 0.6948], ["Br", "9b", 0.0271, 0.6874, 0.2663], ["Br", "9b", 0.0378, 0.3614, 0.7712]], "relaxed_in": "r²SCAN+rVV10", "before_relaxation": {"source": "a calculated one from the Alexandria database", "space_group": "R3", "cell": {"a": 7.411, "c": 19.978}, "sites": [["Na", "3a", 0, 0, 0], ["Na", "3a", 0, 0, 0.498], ["Li", "3a", 0, 0, 0.2012], ["La", "3a", 0, 0, 0.6959], ["Br", "9b", 0.0345, 0.6921, 0.2686], ["Br", "9b", 0.0421, 0.357, 0.7723]]}}, "values": {"formation_energy_eV_per_atom": -1.929, "energy_above_hull_meV_per_atom": 59, "cohesive_energy_eV_per_atom": 3.63, "band_gap_eV": 4.46, "gap_is_direct": true, "least_direct_gap_eV": 4.46, "density_g_per_cm3": 3.72, "volume_Å3_per_atom": 29.92, "magnetic_order": "none", "dimensions_of_bonding": 3, "is_polar": true, "nearest_neighbours_Å": {"Li–Br": 2.72, "Na–Br": 2.87, "La–Br": 2.91}, "neighbours": {"Na1": "6 Br (3 at 2.91 and 3 at 3.00 Å) [NaBr₆ octahedron, angles 78 to 101°]", "Na2": "6 Br (3 at 2.87 and 3 at 3.03 Å) [NaBr₆ octahedron, angles 82 to 103°]", "Li": "6 Br (3 at 2.72 and 3 at 2.87 Å) [LiBr₆ octahedron, angles 82 to 98°]", "La": "6 Br (3 at 2.91 and 3 at 2.97 Å) [LaBr₆ octahedron, angles 84 to 96°]", "Br1": "1 Li at 2.72 Å, 2 Na at 2.91 and 3.03 Å and 1 La at 2.97 Å", "Br2": "2 Na at 2.87 and 3.00 Å, 1 Li at 2.87 Å and 1 La at 2.91 Å"}, "shortest_distances_of_other_pairs_Å": {"Na–La": 3.85, "Na–Li": 3.92}, "lowest_mixture_of_other_formulas": [{"formula": "LaBr3", "space_group": "P6_3/m", "share_of_atoms": 0.4, "formation_energy_eV_per_atom": -2.301, "structure_is_from": "the Materials Project"}, {"formula": "NaBr", "space_group": "Fm-3m", "share_of_atoms": 0.4, "formation_energy_eV_per_atom": -1.8, "structure_is_from": "the Materials Project"}, {"formula": "LiBr", "space_group": "Fm-3m", "share_of_atoms": 0.2, "formation_energy_eV_per_atom": -1.736, "structure_is_from": "the Materials Project"}], "energy_above_that_mixture_meV_per_atom": 59}, "notes_on_the_results": {"notes": ["Through its 6 Br, Na1 shares a face with 1 Li, edges with 3 La, and corners with 6 Na (Na–Br–Na 128 to 130°) and 3 Li. Through its 6 Br, Na2 shares a face with 1 La, edges with 3 Li, and corners with 6 Na (Na–Br–Na 128 to 130°) and 3 La. Through its 6 Br, Li shares a face with 1 Na, edges with 3 Na, and corners with 3 Na and 6 La. Through its 6 Br, La shares a face with 1 Na, edges with 3 Na, and corners with 3 Na and 6 Li.", "No moments survive from a start with parallel spins.", "The band gap is direct, at Γ. The conduction bands are as low at the zone-boundary point k = (0.5, 0, 0.5), to within 0.01 eV. Here k is in the reciprocal axes of the conventional cell."], "on_the_method": {"known_error": "On compounds with a large volume per atom in our tests, it missed measured formation enthalpies by 0.06 eV per atom and volumes by 1.7% on average. Its competing phases and elements may have used any of our builds. Put on one zero, their energies agreed within 0.13 meV per atom in nine of ten, but about one magnetic run in fifty ended in another state."}}, "run_times": {"relaxation_and_ground_state": ["The learned potential PET-MAD, first guess at the structure, which DFT may not use (10 atoms): 11 s on 4 vCPUs (Intel Xeon).", "r²SCAN+rVV10 single point, 2 runs (10 atoms): 20 s (50 k-points, spin-polarised) and 26 s (5×5×5 k-mesh) on 4 vCPUs (Intel Xeon).", "r²SCAN+rVV10 relaxation (10 atoms, 50 k-points, 5 steps): 9 s on 16 vCPUs (Intel Xeon).", "r²SCAN+rVV10 single point with band energies (10 atoms, 50 k-points, bands at 41 k-points): 11 s on 16 vCPUs (Intel Xeon).", "r²SCAN+rVV10 single point with band energies (10 atoms, 50 k-points, bands at 11 k-points): 12 s on 4 vCPUs (Intel Xeon).", "Together these used 9.9 vCPU-minutes."]}}